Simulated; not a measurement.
{"formula": "CaNiIr2Al4", "space_group": "R-3m", "property": "magnetic ground state among collinear orders", "method": {"name": "r²SCAN", "program": "dft", "known_error": "On metals of V to Ni other than oxides and halides in our tests, it told rightly whether a magnet has a net moment or is an antiferromagnet in 82 of 96, made strong magnets' net moments 14% too large on average, and gave moments to 13 of 22 that have no magnetic order. Its competing phases and elements may have used any of our builds. Put on one zero, their energies agreed within 0.13 meV per atom in nine of ten, but about one magnetic run in fifty ended in another state."}, "notes": ["The moments are spins alone, and a site's is that within a sphere whose radius is about 0.4 of its atom's shortest bond.", "The values with spin–orbit coupling rest on a further run, with no atom moved and the spins started along c. All the others leave it out.", "The polarisation is averaged over about 0.1 eV.", "Moments that are too large can reverse the polarisation's sign, as they do in iron.", "In our tests r²SCAN made most magnetic metals' net moments too large, a few by over half. A weak moment can be several times too large, and even a large one may not be real."], "caution": "Some of these results are doubtful; see the notes after them.", "structure": {"cell": {"a": 4.173, "c": 26.45}, "sites": [["Ca", "3a", 0, 0, 0], ["Ni", "3b", 0, 0, 0.5], ["Ir", "6c", 0, 0, 0.2318], ["Al", "6c", 0, 0, 0.1348], ["Al", "6c", 0, 0, 0.4094]], "relaxed_in": "r²SCAN", "starting_structure": "a calculated one from the Alexandria database"}, "values": {"magnetic_order": "ferromagnetic", "kind_of_order_is_decided_in_this_method": false, "net_moment_μB_per_formula_unit": 0.63, "magnetisation_T": 0.055, "site_moments_μB": {"Ca": 0.05, "Ni": 0.23, "Ir": 0.08}, "spin_polarisation_at_fermi_level_percent": 23, "with_spin_orbit": {"sizes_of_spin_moments_μB": {"Ni": 0.21}, "net_spin_moment_μB_per_formula_unit": 0.58}, "without_it_on_the_same_k_points": {"sizes_of_spin_moments_μB": {"Ni": 0.24}, "net_spin_moment_μB_per_formula_unit": 0.68}, "list_of_orders": [{"order": "parallel spins", "energy_meV_per_magnetic_atom": 0}, {"order": "no moments", "energy_meV_per_magnetic_atom": 21}]}, "ground_state": {"method": "r²SCAN", "program": "dft", "energy_above_hull_meV_per_atom": 80}, "notes_on_the_results": {"notes": ["By their coarse meshes of k-points, the list's energies can be several meV off.", "The magnetic order is undecided, since a rougher run with opposed spins, which are slight within the atomic spheres, ended near or below parallel spins and wasn't followed up. The values are for the lowest of the other states. DFT often gives a metal weak moments that the real one lacks, so this one's may not be real.", "No state is clearly lower than this one, of those found from seven collinear starts. The list's distances and energies, per Ni, are from rougher runs with fewer k-points, on the structure relaxed from parallel spins. With the full k-points, and relaxed only where that promised a gain, the best other state lies 15.9 meV per Ni higher. One rougher run, whose opposed spins are slight within the atomic spheres, ended 3.0 meV per Ni above parallel spins, and isn't counted among the other states. So parallel spins may lead by less or not at all."]}}